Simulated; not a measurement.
{"formula": "Ti4PtZn3", "space_group": "Pmma", "property": "magnetic ground state among collinear orders", "method": {"name": "r²SCAN", "program": "dft", "known_error": "On metals with no moment on V to Ni or in an f shell in our tests, it told rightly whether a magnet has a net moment or is an antiferromagnet in 4 of 7, gave moments to 7 of 18 that have no magnetic order, and made weak magnets' moments several times too large. Its competing phases and elements may have used any of our builds. Put on one zero, their energies agreed within 0.13 meV per atom in nine of ten, but about one magnetic run in fifty ended in another state."}, "notes": ["The moments are spins alone, and a site's is that within a sphere whose radius is about 0.4 of its atom's shortest bond.", "A label such as Ti1 counts that element's sites, in the structure's order.", "The values with spin–orbit coupling rest on a further run, with no atom moved and the spins started along c. All the others leave it out.", "r²SCAN can give a metal moments that are too large, or that the real one lacks, and can choose the wrong order."], "caution": "Some of these results are doubtful; see the notes after them.", "values": {"magnetic_order": "antiferromagnetic", "kind_of_order_is_decided_in_this_method": true, "net_moment_μB_per_formula_unit": 0.0, "site_moments_μB": {"Ti1": [0.74, -0.74], "Ti2": [0.73, -0.73]}, "with_spin_orbit": {"sizes_of_spin_moments_μB": {"Ti": 0.73}}, "without_it_on_the_same_k_points": {"sizes_of_spin_moments_μB": {"Ti": 0.73}}, "list_of_orders": [{"order": "the ground state's order (spins opposed in none of the Ti1–Ti2 pairs at 2.80 Å, none of the Ti1–Ti1 pairs at 2.85 Å, none of the Ti2–Ti2 pairs at 2.87 Å and all of the Ti1–Ti2 pairs at 3.84 Å)", "energy_meV_per_magnetic_atom": -6.7}, {"order": "parallel spins", "energy_meV_per_magnetic_atom": 0}, {"order": "spins opposed in none of the Ti1–Ti2 pairs at 2.80 Å, all of the Ti1–Ti1 pairs at 2.85 Å, none of the Ti2–Ti2 pairs at 2.87 Å and all of the Ti1–Ti2 pairs at 3.84 Å", "energy_meV_per_magnetic_atom": 4.9}, {"order": "spins opposed in all of the Ti1–Ti2 pairs at 2.80 Å, none of the Ti1–Ti1 pairs at 2.85 Å, none of the Ti2–Ti2 pairs at 2.87 Å and none of the Ti1–Ti2 pairs at 3.84 Å (0.2 to 0.8 μB on Ti)", "energy_meV_per_magnetic_atom": 33}]}, "structure": {"cell": {"a": 9.012, "b": 5.734, "c": 4.763}, "sites": [["Ti", "4g", 0, 0.2506, 0], ["Ti", "4k", 0.25, 0.2515, 0.3514], ["Pt", "2c", 0, 0, 0.5], ["Zn", "2d", 0, 0.5, 0.5], ["Zn", "2e", 0.25, 0, 0.8389], ["Zn", "2f", 0.25, 0.5, 0.8482]], "relaxed_in": "r²SCAN", "starting_structure": "a calculated one from the Alexandria database"}, "ground_state": {"method": "r²SCAN", "program": "dft", "energy_above_hull_meV_per_atom": 55}, "notes_on_the_results": {"notes": ["By their coarse meshes of k-points, the list's energies can be several meV off.", "Spins are parallel out to 2.88 Å, and opposed in all of the Ti1–Ti2 pairs at 3.82 Å and in none at 4.00 Å. The spins form (001) layers 1.4 to 1.7 Å apart, three up and three down.", "This is the lowest state found from 56 collinear starts. The list's distances and energies, per Ti, are from rougher runs with fewer k-points, on the structure relaxed from parallel spins. With the two compared states relaxed and with the full k-points, this state lies 6.6 meV per Ti below parallel spins. The list leaves out further states, from +10.3 up."]}}